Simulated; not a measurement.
{"series": "Capture at the levels of Mg_Si–H_i in α-quartz SiO₂", "what_changes": "the charge", "about": "These values are gathered from the members' own records, and the series may have further members that aren't given here. A pair of members is compared in the methods that have both. The methods disagree on it if two put it in opposite orders, each by more than any stated margin, and it's otherwise too close to tell if one is within that margin. Signs are counted likewise. A percentage is null where the mean size is within the margin. Agreement between methods doesn't show that they're right.", "quantities": [{"quantity": "the level above the valence band, in eV", "methods_and_checks": ["DFT, in supercells of 120 to 224 sites, with the screened hybrid HSE06, r²SCAN with 1/ε∞ of exact exchange (DD-r²SCAN), the middle-range hybrid HISS and plain r²SCAN. Each has its own band edges and its own curves, along the line between the two charges' minima. A small v is a vacancy. HSE06's levels passed their lab check, missing 55 measured ones, mostly in Si, Ge and GaN, by 0.13 eV on average (10% of the gap), while HISS's and r²SCAN's failed it. HSE06's differences within a host missed by 0.14 eV, nearly their own mean size, its only three in oxides were about 0.4 eV too shallow, and no gate oxide or silicon nitride was checked."], "members": [{"member": "(+2/+1)", "note": "Its own record has further notes. In Mg_Si–H_i(+2), Mg has left its site. In Mg_Si–H_i(+1), Mg has left its site. It's outside the gap in r²SCAN. The search for starts, in HSE06 or r²SCAN, met a state well under its own lowest Mg_Si–H_i(+2), at this charge or another, in which the host had rearranged further or another defect had formed. That state wasn't taken as a start.", "HSE06": 0.43, "DD-r²SCAN": 2.19, "HISS": 1.06, "r²SCAN": -0.3}, {"member": "(0/-1)", "note": "Its own record has further notes.", "HSE06": 1.94, "DD-r²SCAN": 3.68, "HISS": 2.52, "r²SCAN": 1.29}, {"member": "(-2/-3)", "note": "-2 is never the stable charge. Its own record has further notes.", "HSE06": 6.17, "DD-r²SCAN": 8.19, "HISS": 7.05, "r²SCAN": 5.4}], "agreement": {"margin": 0.03, "all methods": {"on_each_pair's_order": {"agree": 3, "disagree": 0}}, "DD-r²SCAN against HSE06": {"on_each_member's_sign": {"agree": 3, "disagree": 0}, "on_each_pair's_order": {"agree": 3, "disagree": 0}, "mean_difference": 1.84, "mean_absolute_difference_as_percent_of_the_mean_size": 64.6, "mean_absolute_difference_in_changes_between_members_as_percent_of_their_mean_size": 4.9}, "HISS against HSE06": {"on_each_member's_sign": {"agree": 3, "disagree": 0}, "on_each_pair's_order": {"agree": 3, "disagree": 0}, "mean_difference": 0.697, "mean_absolute_difference_as_percent_of_the_mean_size": 24.5, "mean_absolute_difference_in_changes_between_members_as_percent_of_their_mean_size": 5.2}, "r²SCAN against HSE06": {"on_each_pair's_order": {"agree": 3, "disagree": 0}, "mean_difference": -0.717, "mean_absolute_difference_as_percent_of_the_mean_size": 25.2, "mean_absolute_difference_in_changes_between_members_as_percent_of_their_mean_size": 2.1}}}, {"quantity": "the mean of the two charges' relaxation energies, in eV", "methods_and_checks": ["DFT, in supercells of 120 to 224 sites, with the screened hybrid HSE06, r²SCAN with 1/ε∞ of exact exchange (DD-r²SCAN), the middle-range hybrid HISS and plain r²SCAN. Each has its own band edges and its own curves, along the line between the two charges' minima. A small v is a vacancy. These missed their lab check: 20 in HSE06, mostly in GaN, were too large by 0.17 eV on average (53% of their mean), as an offset and not a factor, though changes within a host were good to 28%."], "members": [{"member": "(+2/+1)", "note": "Its own record has further notes. In Mg_Si–H_i(+2), Mg has left its site. In Mg_Si–H_i(+1), Mg has left its site. HSE06's and r²SCAN's rest on an extended curve.", "HSE06": 1.46, "DD-r²SCAN": 1.73, "HISS": 1.67}, {"member": "(0/-1)", "note": "Its own record has further notes.", "HSE06": 1.28, "DD-r²SCAN": 1.77, "HISS": 1.64, "r²SCAN": 0.84}, {"member": "(-2/-3)", "note": "-2 is never the stable charge. Its own record has further notes.", "HSE06": 3.06, "DD-r²SCAN": 3.42, "HISS": 3.38, "r²SCAN": 2.8}]}, {"quantity": "the classical barrier to capturing a hole, in eV, where the level is in the gap and the curves give one under 2.5", "methods_and_checks": ["DFT, in supercells of 120 to 224 sites, with the screened hybrid HSE06, r²SCAN with 1/ε∞ of exact exchange (DD-r²SCAN), the middle-range hybrid HISS and plain r²SCAN. Each has its own band edges and its own curves, along the line between the two charges' minima. A small v is a vacancy. These missed their lab check: half of 16 in HSE06 were 0.12 to 2.3 eV where the measured activation energy is under 0.09, so a high one doesn't show that the real capture is slow."], "members": [{"member": "(+2/+1)", "note": "Its own record has further notes. In Mg_Si–H_i(+2), Mg has left its site. In Mg_Si–H_i(+1), Mg has left its site.", "DD-r²SCAN": 0.06, "HISS": 0.05}, {"member": "(0/-1)", "note": "Its own record has further notes. HSE06's is not found, as the level stops moving. DD-r²SCAN's and r²SCAN's rest on an extended curve. In HSE06 the carrier moves to other atoms on the way to the valence band, and the curves follow it."}, {"member": "(-2/-3)", "note": "-2 is never the stable charge. Its own record has further notes. HSE06's is not found, as too few points count."}]}]}